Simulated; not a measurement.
{"formula": "Ba2Ru7O18", "space_group": "P-1", "property": "band gap and magnetic moments under pressure", "method": {"name": "r²SCAN, from cells of slightly less and more volume with the shape and atoms relaxed, at 0 K", "program": "dft", "known_error": "In our tests of r²SCAN on nine mostly stiff crystals without moments, the gap's dE/d ln V was on average 1.0 eV from the measured one and its dE/dP 7 meV per GPa, though a soft crystal's error per GPa can be many times that, and those tests say nothing of a magnet's slopes."}, "notes": ["The remaining notes are on the crystal's structure and ground state.", "A non-collinear magnetic order, of which none was calculated, may be lower.", "r²SCAN can choose the wrong magnetic order, or give one to a crystal that really has none."], "caution": "Some of these results are doubtful; see the notes after them.", "values": {"gap_slope_with_pressure_meV_per_GPa": -8.2, "gap_slope_with_log_volume_eV": 1.07, "least_direct_gap_slope_with_log_volume_eV": 0.12, "log_moment_slope_with_log_volume": 0.51, "hydrostatic_bulk_modulus_GPa": 130}, "structure": {"cell": {"a": 6.775, "b": 7.16, "c": 7.507, "alpha": 93.48, "beta": 94.39, "gamma": 115.28}, "sites": [["Ba", "2i", 0.3193, 0.691, 0.1255], ["Ru", "1a", 0, 0, 0], ["Ru", "2i", 0.176, 0.3841, 0.6998], ["Ru", "2i", 0.1973, 0.8772, 0.6823], ["Ru", "2i", 0.3917, 0.2775, 0.3822], ["O", "2i", 0.0849, 0.2675, 0.9146], ["O", "2i", 0.0868, 0.7688, 0.4459], ["O", "2i", 0.1, 0.1297, 0.2529], ["O", "2i", 0.0999, 0.6011, 0.7702], ["O", "2i", 0.2727, 0.9943, 0.9276], ["O", "2i", 0.2902, 0.1738, 0.612], ["O", "2i", 0.3169, 0.512, 0.4854], ["O", "2i", 0.4801, 0.5605, 0.81], ["O", "2i", 0.4927, 0.9129, 0.6673]], "relaxed_in": "r²SCAN", "starting_structure": "a calculated one from the Materials Project"}, "ground_state": {"method": "r²SCAN", "program": "dft", "energy_above_hull_meV_per_atom": 0, "band_gap_eV": 0.2, "magnetic_order": "antiferromagnetic"}, "notes_on_the_results": {"notes": ["With 1% less and more volume (steps of 0.01 in ln V), and the shape and atoms relaxed, in the same magnetic order, the pressure changes by +1.33 and −1.28 GPa, which is a bulk modulus of 130 GPa. Each 1% of volume changes a by 0.31%, b by 0.26% and c by 0.42%, and the angles too.", "The r²SCAN gap changes by −12 meV when squeezed and by +9 meV when stretched, so dE/d ln V is 1.07 eV and dE/dP is −8.2 meV per GPa.", "The least direct gap changes by −1 meV when squeezed and by +1 meV when stretched, so its dE/d ln V is 0.12 eV and its dE/dP is −0.9 meV per GPa.", "The integral of the spin density's size, which is 0.45 μB per atom, changes by −0.52% when squeezed and by +0.50% when stretched, so d ln m/d ln V is 0.51.", "A slope of under 1 eV in the volume is within the method's error, so even its sign is unsure.", "The remaining notes are on the crystal's structure and ground state.", "Against the structure on which the magnetic orders were first compared, the lowest one's relaxation shifts atoms by up to 0.07 Å.", "Without a U, the gap in r²SCAN of a compound with moments on an open d shell can be several times too narrow.", "The ground state leaves out spin–orbit coupling, which is strong on Ru, and can change or remove the moments, and with them the order and any gap."]}, "run_times": {"this_property": ["r²SCAN relaxation in a fixed cell, 9 runs (54 atoms, 72 k-points, spin-polarised): from 2.3 min (2 steps) to 12 min (7 steps) on 16 vCPUs, summing to 55 min.", "r²SCAN single point with band energies, 3 runs (54 atoms, 72 k-points, spin-polarised): from 3.7 min to 12 min (both of those: bands at 159 k-points) on 16 vCPUs (AMD EPYC), summing to 20 min.", "Together these used 20 vCPU-hours."]}}